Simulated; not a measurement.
{"formula": "BeH2Br2", "space_group": "C2/c", "property": "refractive index and optical absorption", "method": {"name": "r²SCAN+rVV10 by independent particles, moved to HSE06's gap, without excitons, local fields, phonons or spin–orbit coupling", "program": "dft", "known_error": "In our tests on 54 crystals with direct gaps over 1.2 eV, it missed the refractive index measured below the gap by 3% on average, while Abbe numbers were about a quarter too high, and absorption near the edge was often only half the measured."}, "notes": ["Local fields would lower the index and the absorption most for light polarised perpendicular to its layers. In our tests on four layered semiconductors, that index less the one within the layers was 0.2 to 0.6 too high, so a large birefringence may be half the real one, and a small one many times too small or of the wrong sign.", "The onsets rest on HSE06's gap, which is too narrow in such halides, and leave out excitons, which lower a real edge and so take back part of that error. In our tests on five, that gap lay from 1.5 eV under the measured edge of absorption to 0.3 above it.", "The remaining notes are on the crystal's structure and ground state.", "The crystal's structure is within 0.1 Å of space group P4_2/mmc.", "The gap in r²SCAN+rVV10 is typically 20 to 30% too narrow, by our tests."], "structure": {"cell": {"a": 5.033, "b": 5.032, "c": 14.566, "beta": 90.08}, "sites": [["Be", "4e", 0, 0.0009, 0.25], ["H", "8f", 0.1983, 0.3024, 0.9975], ["Br", "8f", 0.2496, 0.249, 0.6601]], "relaxed_in": "r²SCAN+rVV10", "starting_structure": "a calculated one from the Alexandria database"}, "values": {"refractive_index_at_long_wavelengths": 1.74, "electronic_permittivity": 3.04, "refractive_index_at_589_nm": 1.77, "refractive_index_at_589_nm_by_polarisation": {"at 4° from c": 1.75, "nearly perpendicular to the bc plane": 1.78, "along b": 1.78}, "birefringence_at_long_wavelengths": 0.032, "birefringence_at_589_nm": 0.034, "abbe_number": 42, "onset_of_direct_absorption_at_1_per_μm_eV": 6.2, "onset_above_band_gap_eV": 0.68, "onset_of_direct_absorption_at_10_per_μm_eV": 7.65, "direct_absorption_at_589_nm_per_μm": 0, "efficiency_of_an_ideal_solar_cell_0.5_μm_thick_by_direct_absorption_percent": 0.0}, "ground_state": {"method": "r²SCAN+rVV10", "program": "dft", "energy_above_hull_meV_per_atom": 19, "magnetic_order": "none"}, "notes_on_the_results": {"notes": ["Every transition is moved up by 0.60 eV, which makes the least direct gap 5.70 eV, as in HSE06. The band gap in HSE06 is 5.52 eV, and without phonons nothing is absorbed between the two.", "The transition across r²SCAN+rVV10's least direct gap, at Γ, is weak: its Kane energy 2|p|²/m is 0.23 eV, as a mean over polarisations. Several states lie at each end, and the Kane energy is summed over those at one end. The first transition at that point whose mean Kane energy is 1 eV or more lies 0.85 eV higher.", "Direct absorption that is under 1 per μm, but can still matter in a thick piece, begins at the least direct gap of 5.70 eV.", "Some polarisation reaches 1 per μm at 6.04 eV, and at 6.93 eV all of them do, a spread of 0.89 eV. The first polarisation lies along b and the last along c, 90° apart.", "Up to 13 eV, the mean ε₂, smoothed by 0.1 eV, has peaks of 6.4 at 9.3 eV and 6.9 at 10.1 eV."]}, "run_times": {"this_property": ["HSE06 single point with band energies (10 atoms, 32 k-points, bands at 2 k-points): 11 s on 16 vCPUs (Intel Xeon).", "r²SCAN+rVV10 single point with independent-particle optics (10 atoms, 100 k-points, 55 bands, k·p interpolation between the k-points): 36 s on 4 vCPUs (Intel Xeon).", "r²SCAN+rVV10 single point with independent-particle optics (10 atoms, 100 k-points, 1 k-point for the optics, 23 empty bands): 24 s on 4 vCPUs (Intel Xeon).", "Together these used 6.9 vCPU-minutes."]}}